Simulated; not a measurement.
{"title": "BCl₃(g) → BCl₂* + Cl*, at two bonded surface atoms (bare Si and bare Si) on otherwise H-covered Si(110)", "sort": "dissociative adsorption", "process": "epitaxy on Si from the vapour, or its doping, pretreatment or contamination", "equation": "BCl₃(g) → BCl₂* + Cl*", "surface": "H-covered Si(110): unreconstructed. Each dangling bond bears H, except at the reacting site. The site is two bonded surface atoms (Si and Si), which are bare. What it costs to uncover a site isn't counted. In the equation, * marks a group on the surface.", "molecules": ["boron trichloride"], "series": [{"series": "dissociative adsorption, as the reaction changes (crystal: Si; face: (110); cover of the other sites: H; at two bonded surface atoms (bare Si and bare Si))", "what_changes": "the reaction", "here": "BCl₃(g) → BCl₂* + Cl*"}, {"series": "dissociative adsorption, as the face changes (reaction: BCl₃(g) → BCl₂* + Cl*; crystal: Si; cover of the other sites: H)", "what_changes": "the face", "here": "(110), at two bonded surface atoms (bare Si and bare Si)"}, {"series": "dissociative adsorption, as the crystal changes (reaction: BCl₃(g) → BCl₂* + Cl*; face: (110); cover of the other sites: H; site: two bonded surface atoms)", "what_changes": "the crystal", "here": "Si, at two bonded surface atoms (bare Si and bare Si)"}, {"series": "dissociative adsorption, as the site changes (reaction: BCl₃(g) → BCl₂* + Cl*; crystal: Si; face: (110); cover of the other sites: H)", "what_changes": "the site", "here": "at two bonded surface atoms (bare Si and bare Si)"}], "method": {"slab": "The slab has 5 atomic layers, and was built at the bulk's r²SCAN+rVV10 lattice constants. Its lowest layer is held, as is the underside's ending of H. The top's reconstruction and cover were chosen, and weren't tested against others. For this record DFT relaxed all but the 24 held atoms of the slab's 82 (Si₆₀H₂₂), in a periodic cell of 11.53 by 10.87 Å at 90° (1.25 nm²) that is 25 Å high.", "dft": "Plane-wave PAW DFT in our DFT code, with a cutoff of 510 eV (around which the plane waves fade out), a 2×2 mesh of k-points shifted from Γ by 0.5 and 0.5 of a step, Gaussian smearing of 0.02 eV and a dipole correction. Each gas is one molecule in a box, at the same cutoff. Structures were converged on r²SCAN+rVV10's own forces, to 0.03 eV/Å unless a doubt says otherwise, by our optimiser, in which a learned potential only chooses the next point. Each energy is then a single point with a search for lower electronic states, magnetic ones included. The values in HSE06-D3(BJ), rev-vdW-DF2 and RPBE are such single points on r²SCAN+rVV10's structures, and not those methods' own minima or saddles. RPBE has no dispersion term, so can put a state that dispersion binds, as it does a large adsorbed molecule, far too high.", "search": "Paths were searched with the potential PET-MAD (PET-MAD-S 1.6, learned from r²SCAN without spin), with D3(BJ) added. From 2 choices of reacting atoms it relaxed 100 poses with the bonds half made, tried to climb from 6 of them to saddles, and drove the bonds from 10 other starts, and found 6 paths, repeats included. 2 of the lowest paths were then tried in DFT. The record gives one that runs downhill from the gas if there is one, and otherwise the lowest, preferring those without side reactions. Each saddle has a negative curvature in DFT, and was followed down on both sides. A lower path, or another reaction altogether, may exist. Any barrier between the gas and the path's start wasn't searched for in DFT.", "clusters": "A value “on a cluster” is the slab's in HSE06-D3(BJ), plus the named method's less HSE06-D3(BJ)'s on H12BCl3Si6, which is cut from each structure around the reacting atoms, with H on its 10 cut bonds. A gas is its own cluster. Those runs are our DFT code's, all-electron and scalar-relativistic, with the functionals in x2c-TZVPPall with added diffuse functions, and with no counterpoise correction. CCSD(T) is on restricted Hartree–Fock orbitals, with a frozen core and frozen natural orbitals, in x2c-TZVPPall, and MP2 adds the step to x2c-QZVPPall with diffuse functions, without extrapolating. Whatever the cluster leaves out, such as most of a molecule's binding by dispersion, stays the hybrid's. As a test of the cut, the change from r²SCAN+rVV10 to HSE06-D3(BJ) in the reaction energy differs by 0.03 eV between cluster and slab, or 1% of that value.", "zero_point_terms": "They are harmonic, from the vibrations of 12 atoms at and around the reacting bonds, with all the others held. Each is for r²SCAN+rVV10's own states, and needn't suit a method whose value is between others.", "warnings": "The optimiser's points go through the program's interface for dynamics, which can warn of a trajectory's energy whenever the search jumps to an unrelated structure. A real change of electronic state at a given structure shows against its single point, and is then listed as a doubt."}, "known_errors": ["This sort of step missed our check against measurements. Against 3 measured activation energies of hydrides' and HCl's sticking on Si(001) and Ge(001), with zero-point terms added and the lowest of our mechanisms for each, r²SCAN+rVV10 was off by 0.33 eV on average (98% of their mean size), and too low in each. On the same structures the error was 0.26 eV (77%) in HSE06-D3(BJ), 0.21 eV (62%) in rev-vdW-DF2, 0.19 eV (57%) in RPBE. An apparent activation energy of sticking is only a rough measure of the saddle's energy from the gas.", "In 94 random steps of this kind, a second search with two to four times the tries found a path more than 0.1 eV lower, or one with no barrier, in 6, where barriers averaged 1.0 eV. Six slower ones hadn't ended, and neither search can find a mechanism that wasn't among its routes.", "On our structures, mostly of non-metals, VASP's single points repeated 133 of r²SCAN+rVV10's barriers to 0.008 eV on average (1% of their mean size), and 159 reaction energies to 0.012 eV (1%). A finer k-mesh moved such values by under 0.01 eV on average (under 1%), and by 0.17 eV at most.", "Energies are electronic ones, extrapolated to no smearing, with no zero-point, thermal or entropy terms and no spin–orbit coupling. They hold for this slab and coverage, and the slab's size wasn't varied for this case."], "doubts": ["Some of these results are doubtful; see the notes after them."], "reacting_bonds": {"site_and_mechanism": "BCl₂ goes to a surface Si atom and Cl to the other", "bonds_to_form": ["B83–Si2", "Cl84–Si5"], "bonds_to_break": ["B83–Cl84"]}, "outcome": "One saddle was found on the path.", "values": [{"quantity": "barrier", "definition": "The energy of the saddle less that of the path's start.", "eV": {"r²SCAN+rVV10": 0.04, "CCSD(T) on a cluster": 0.1, "HSE06-D3(BJ)": 0.04, "rev-vdW-DF2": 0.03, "RPBE": 0.13, "ωB97M-V on a cluster": 0.06}, "agreement": "The slab's 3 methods with dispersion span 0.01 eV.", "zero_point_term_to_add_eV": {"r²SCAN+rVV10": -0.01}}, {"quantity": "saddle's energy from the gas", "definition": "The energy of the saddle less that of the reactants apart. It's negative where the saddle lies below the gas's level.", "eV": {"r²SCAN+rVV10": -0.32, "CCSD(T) on a cluster": -0.31, "HSE06-D3(BJ)": -0.44, "rev-vdW-DF2": -0.32, "RPBE": 0.34, "ωB97M-V on a cluster": -0.4}, "agreement": "The slab's 3 methods with dispersion agree on the sign, and span 0.12 eV, or 38% of r²SCAN+rVV10's value. RPBE, without dispersion, has the opposite sign to r²SCAN+rVV10.", "zero_point_term_to_add_eV": {"r²SCAN+rVV10": 0.0}}, {"quantity": "reverse barrier", "definition": "The energy of the saddle less that of the path's end.", "eV": {"r²SCAN+rVV10": 2.0, "CCSD(T) on a cluster": 2.09, "HSE06-D3(BJ)": 1.98, "rev-vdW-DF2": 1.79, "RPBE": 1.62, "ωB97M-V on a cluster": 2.02}, "agreement": "The slab's 3 methods with dispersion span 0.21 eV, or 10% of r²SCAN+rVV10's value.", "zero_point_term_to_add_eV": {"r²SCAN+rVV10": -0.04}}, {"quantity": "largest rise", "definition": "Each method's own largest rise from one state to a later one, between the reactants and the products, among the states that it calculated. In r²SCAN+rVV10 it's from the path's start to the saddle.", "eV": {"r²SCAN+rVV10": 0.04, "CCSD(T) on a cluster": 0.1, "HSE06-D3(BJ)": 0.04, "rev-vdW-DF2": 0.03, "RPBE": 0.34, "ωB97M-V on a cluster": 0.06}, "agreement": "The slab's 3 methods with dispersion span 0.01 eV.", "zero_point_term_to_add_eV": {"r²SCAN+rVV10": -0.01}}, {"quantity": "adsorption energy", "definition": "The energy of the path's start less that of the reactants apart. It's negative where the gas binds, before it reacts. Only places near the reacting sites were searched.", "eV": {"r²SCAN+rVV10": -0.36, "CCSD(T) on a cluster": -0.4, "HSE06-D3(BJ)": -0.48, "rev-vdW-DF2": -0.36, "RPBE": 0.21, "ωB97M-V on a cluster": -0.46}, "agreement": "The slab's 3 methods with dispersion agree on the sign, and span 0.12 eV, or 33% of r²SCAN+rVV10's value. RPBE, without dispersion, has the opposite sign to r²SCAN+rVV10.", "zero_point_term_to_add_eV": {"r²SCAN+rVV10": 0.01}}, {"quantity": "reaction energy", "definition": "The energy of the path's end less that of the reactants apart. It's negative where the step releases energy. The product is the minimum in which this path ends, and may not be the lowest.", "eV": {"r²SCAN+rVV10": -2.32, "CCSD(T) on a cluster": -2.4, "HSE06-D3(BJ)": -2.42, "rev-vdW-DF2": -2.11, "RPBE": -1.27, "ωB97M-V on a cluster": -2.41}, "agreement": "The slab's 3 methods with dispersion agree on the sign, and span 0.31 eV, or 13% of r²SCAN+rVV10's value. RPBE, without dispersion, has the same sign as r²SCAN+rVV10.", "zero_point_term_to_add_eV": {"r²SCAN+rVV10": 0.04}}], "rate_constants": {"about": "log₁₀ of rates in s⁻¹ over one saddle at one site, by harmonic transition-state theory. Each takes its method's energies, and r²SCAN+rVV10's quantum vibrations of the atoms that the zero-point terms cover, with those under 50 cm⁻¹ raised to that. The spread is that of the methods with dispersion. It isn't the whole error, since tunnelling, other paths, anharmonic motion and the other atoms' entropy are left out. None is given where a barrier is too low for the theory, or from a molecule that the method binds by under 3kT. They haven't been checked against measurements, and aren't rates of growth or etching.", "tables": [{"of": "From the gas over the saddle. It's for a free site and an ideal gas at 1 Torr, and holds while adsorbed molecules mostly desorb again. None is given where they would mostly fill the site.", "rates": [{"celsius": 400, "log10_per_second": {"r²SCAN+rVV10": 3.7, "CCSD(T) on a cluster": 3.6, "HSE06-D3(BJ)": 4.6, "rev-vdW-DF2": 3.7, "RPBE": -1.3, "ωB97M-V on a cluster": 4.3}, "spread_in_decades": 1.0}, {"celsius": 600, "log10_per_second": {"r²SCAN+rVV10": 3.4, "CCSD(T) on a cluster": 3.3, "HSE06-D3(BJ)": 4.1, "rev-vdW-DF2": 3.4, "RPBE": -0.5, "ωB97M-V on a cluster": 3.8}, "spread_in_decades": 0.8}, {"celsius": 800, "log10_per_second": {"r²SCAN+rVV10": 3.2, "CCSD(T) on a cluster": 3.1, "HSE06-D3(BJ)": 3.8, "rev-vdW-DF2": 3.2, "RPBE": 0.1, "ωB97M-V on a cluster": 3.6}, "spread_in_decades": 0.7}, {"celsius": 1000, "log10_per_second": {"r²SCAN+rVV10": 3.1, "CCSD(T) on a cluster": 3.1, "HSE06-D3(BJ)": 3.6, "rev-vdW-DF2": 3.1, "RPBE": 0.5, "ωB97M-V on a cluster": 3.4}, "spread_in_decades": 0.5}]}, {"of": "From the path's start over the saddle. The molecule can desorb instead, so this doesn't rank gases by how readily they react.", "rates": [{"celsius": 400, "log10_per_second": {"r²SCAN+rVV10": 11.8, "CCSD(T) on a cluster": 11.4, "HSE06-D3(BJ)": 11.8, "rev-vdW-DF2": null, "RPBE": null, "ωB97M-V on a cluster": 11.7}}, {"celsius": 600, "log10_per_second": {"r²SCAN+rVV10": 11.9, "CCSD(T) on a cluster": 11.6, "HSE06-D3(BJ)": 11.9, "rev-vdW-DF2": null, "RPBE": null, "ωB97M-V on a cluster": 11.8}}, {"celsius": 800, "log10_per_second": {"r²SCAN+rVV10": 11.9, "CCSD(T) on a cluster": 11.7, "HSE06-D3(BJ)": 11.9, "rev-vdW-DF2": null, "RPBE": null, "ωB97M-V on a cluster": 11.8}}, {"celsius": 1000, "log10_per_second": {"r²SCAN+rVV10": 12.0, "CCSD(T) on a cluster": 11.7, "HSE06-D3(BJ)": 11.9, "rev-vdW-DF2": null, "RPBE": null, "ωB97M-V on a cluster": 11.9}}]}, {"of": "Backwards from the path's end over the saddle.", "rates": [{"celsius": 400, "log10_per_second": {"r²SCAN+rVV10": -1.5, "CCSD(T) on a cluster": -2.2, "HSE06-D3(BJ)": -1.3, "rev-vdW-DF2": 0.1, "RPBE": 1.4, "ωB97M-V on a cluster": -1.6}, "spread_in_decades": 2.3}, {"celsius": 600, "log10_per_second": {"r²SCAN+rVV10": 1.9, "CCSD(T) on a cluster": 1.4, "HSE06-D3(BJ)": 2.1, "rev-vdW-DF2": 3.2, "RPBE": 4.1, "ωB97M-V on a cluster": 1.8}, "spread_in_decades": 1.8}, {"celsius": 800, "log10_per_second": {"r²SCAN+rVV10": 4.1, "CCSD(T) on a cluster": 3.6, "HSE06-D3(BJ)": 4.2, "rev-vdW-DF2": 5.1, "RPBE": 5.9, "ωB97M-V on a cluster": 4.0}, "spread_in_decades": 1.5}, {"celsius": 1000, "log10_per_second": {"r²SCAN+rVV10": 5.5, "CCSD(T) on a cluster": 5.2, "HSE06-D3(BJ)": 5.6, "rev-vdW-DF2": 6.4, "RPBE": 7.1, "ωB97M-V on a cluster": 5.5}, "spread_in_decades": 1.2}]}]}, "notes": ["In the potential, 3 of the 6 paths that were found reached the product with no saddle.", "HSE06-D3(BJ)'s values, and those on a cluster that build on them, are less sure, since the program warned of the saddle (dispersion reference change)."], "states": {"about": "All of these are r²SCAN+rVV10's, unless a key names another method. An atom's number is its place in the cell, and a bonded neighbour is any atom within about 1.3 times the sum of the covalent radii, which at a saddle can be a mere contact. Energies count from the surface before the step, with any arriving gas far away. An imaginary wavenumber is from DFT's curvature along a direction that the optimiser's model gave, so its size is a lower limit. Stiff vibrations are the harmonic ones above 1300 cm⁻¹, of the atoms around the reacting bonds alone. Bader's charges are left out where their basins were doubtful, and on a slab with covalent bonds between like atoms, where their signs can mislead. Löwdin's are on another scale, and are too positive by the electrons that their orbitals miss, as their mean shows. A slab's gap and edges are those of the whole thin slab at its k-points, surface states and underside included, so they aren't the material's own. Those points omit Γ, so they can overstate even the slab's gap, and serve only to compare states. Where a molecule has no bound empty level, its LUMO is a state of its box. The dipole is the whole cell's, and is positive where its positive end is on top.", "in_order": [{"state": "the surface before the step", "is": "a minimum", "stiff_vibrations_per_cm": [2136, 2160], "bonded_neighbours_Å": {"Si2": "Si5 2.28, Si4 2.37, Si14 2.41", "Si5": "Si2 2.28, Si17 2.32, Si3 2.34"}, "loewdin_charges_e": {"Si2": -0.14, "Si5": 0.22, "mean of all atoms": 0.04}, "gap_eV": {"r²SCAN+rVV10": 1.0, "HSE06-D3(BJ)": 1.41}, "band_edges_from_the_vacuum_eV": {"r²SCAN+rVV10": {"highest_filled": -5.14, "lowest_empty": -4.15}, "HSE06-D3(BJ)": {"highest_filled": -5.35, "lowest_empty": -3.94}}, "dipole_e_Å": -0.07}, {"state": "the arriving gas", "is": "a molecule of BCl₃", "lengths_Å": {"B83–Cl84": 1.74}, "bonded_neighbours_Å": {"B83": "Cl84 1.74, Cl85 1.74, Cl86 1.74", "Cl84": "B83 1.74"}, "loewdin_charges_e": {"B83": 0.2, "Cl84": 0.01, "mean of all atoms": 0.06}, "homo_lumo_gap_eV": {"r²SCAN+rVV10": 5.6, "HSE06-D3(BJ)": 6.52}}, {"state": "the path's start", "is": "a minimum", "energy_eV": -0.36, "lengths_Å": {"B83–Si2": 3.62, "Cl84–Si5": 3.27, "B83–Cl84": 1.76}, "stiff_vibrations_per_cm": [2141, 2169], "bonded_neighbours_Å": {"Si2": "Si5 2.28, Si4 2.38, Si14 2.40", "Si5": "Si2 2.28, Si17 2.33, Si3 2.34", "B83": "Cl85 1.73, Cl86 1.73, Cl84 1.76", "Cl84": "B83 1.76"}, "loewdin_charges_e": {"Si2": -0.17, "Si5": 0.23, "B83": 0.18, "Cl84": 0.01, "mean of all atoms": 0.04}, "gap_eV": {"r²SCAN+rVV10": 1.09, "HSE06-D3(BJ)": 1.5}, "dipole_e_Å": 0.02}, {"state": "the saddle", "is": "a saddle", "energy_eV": -0.32, "lengths_Å": {"B83–Si2": 3.15, "Cl84–Si5": 2.83, "B83–Cl84": 1.8}, "angles_deg": {"Cl84–B83–Si2": 91, "B83–Cl84–Si5": 95}, "imaginary_wavenumber_per_cm": 110, "stiff_vibrations_per_cm": [2144, 2177], "bonded_neighbours_Å": {"Si2": "Si5 2.29, Si4 2.37, Si14 2.39", "Si5": "Si2 2.29, Si17 2.33, Si3 2.34", "B83": "Cl85 1.74, Cl86 1.74, Cl84 1.80", "Cl84": "B83 1.80"}, "loewdin_charges_e": {"Si2": -0.18, "Si5": 0.27, "B83": 0.15, "Cl84": 0.02, "mean of all atoms": 0.04}, "gap_eV": {"r²SCAN+rVV10": 1.2, "HSE06-D3(BJ)": 1.62}, "dipole_e_Å": 0.0}, {"state": "the path's end", "is": "a minimum", "energy_eV": -2.32, "lengths_Å": {"B83–Si2": 2.04, "Cl84–Si5": 2.09, "B83–Cl84": 3.76}, "stiff_vibrations_per_cm": [2156, 2178], "bonded_neighbours_Å": {"Si2": "B83 2.04, Si5 2.35, Si4 2.35, Si14 2.38", "Si5": "Cl84 2.09, Si3 2.34, Si2 2.35, Si17 2.35", "B83": "Cl85 1.75, Cl86 1.75, Si2 2.04", "Cl84": "Si5 2.09"}, "loewdin_charges_e": {"Si2": 0.1, "Si5": 0.37, "B83": 0.0, "Cl84": -0.25, "mean of all atoms": 0.04}, "gap_eV": {"r²SCAN+rVV10": 1.98, "HSE06-D3(BJ)": 2.44}, "dipole_e_Å": -0.17}]}, "structures": {"about": "Positions in Å of the reacting groups and the atoms that hold them, with the vacuum along +z. The slab is periodic in its plane, so two bonded atoms may be printed a cell apart. The minima and saddles are r²SCAN+rVV10's.", "the path's start": "Si2 3.76 1.15 15.18; Si3 7.65 1.33 14.81; Si4 1.96 2.67 14.86; Si5 5.57 2.35 14.47; Si14 3.88 0.05 13.05; Si17 5.74 4.12 12.97; B83 5.16 2.51 18.22; Cl84 6.03 3.78 17.37; Cl85 5.99 1.05 18.65; Cl86 3.52 2.78 18.70", "the saddle": "Si2 3.78 1.16 15.16; Si3 7.68 1.33 14.81; Si4 1.98 2.68 14.86; Si5 5.61 2.39 14.52; Si14 3.86 0.04 13.05; Si17 5.75 4.13 12.97; B83 4.89 2.21 17.91; Cl84 5.71 3.59 17.08; Cl85 5.85 0.85 18.40; Cl86 3.31 2.49 18.57", "the path's end": "Si2 3.82 1.36 14.95; Si3 7.71 1.35 14.86; Si4 1.91 2.72 14.87; Si5 5.77 2.66 14.85; Si14 3.85 -0.02 13.02; Si17 5.77 4.08 12.97; B83 3.82 0.64 16.86; Cl84 5.80 3.83 16.59; Cl85 5.29 0.25 17.72; Cl86 2.34 0.63 17.79"}, "notes_on_the_results": {"doubts": ["One of the potential's lowest adsorbed complexes reacted as DFT relaxed it, by this step or another, so there may be a way with no barrier, or a deeper well before the saddle."]}, "run_times": ["relaxations with the learned potential PET-MAD and D3(BJ) (82 atoms): 29 s on 8 vCPUs (AMD EPYC).", "search for the step's paths with the learned potential PET-MAD and D3(BJ) (86 atoms): 1,410 s on 16 vCPUs (AMD EPYC).", "r²SCAN+rVV10 relaxation in our DFT code, with the learned potential PET-MAD choosing the steps, 2 runs (82 to 86 atoms): 37 to 191 s each on 16 vCPUs (AMD EPYC).", "r²SCAN+rVV10 single point in our DFT code, with a search for lower electronic states, 5 runs (82 to 86 atoms): 75 to 107 s each on 16 vCPUs (AMD EPYC).", "r²SCAN+rVV10 relaxation of a molecule in our DFT code, with the learned potential PET-MAD choosing the steps (4 atoms): 14 s on 8 vCPUs (AMD EPYC).", "r²SCAN+rVV10 single point of a molecule in our DFT code, with a search for lower electronic states (4 atoms): 15 s on 8 vCPUs (AMD EPYC).", "r²SCAN+rVV10 search for saddles and their ends in our DFT code, with the learned potential PET-MAD choosing the steps (86 atoms): 1,255 s on 16 vCPUs (AMD EPYC).", "rev-vdW-DF2 single point of a molecule in our DFT code, with a search for lower electronic states (4 atoms): 17 s on 8 vCPUs (AMD EPYC).", "RPBE single point of a molecule in our DFT code, with a search for lower electronic states (4 atoms): 9 s on 8 vCPUs (AMD EPYC).", "HSE06-D3(BJ) single point of a molecule in our DFT code, with a search for lower electronic states (4 atoms): 21 s on 8 vCPUs (AMD EPYC).", "rev-vdW-DF2 single point in our DFT code, with a search for lower electronic states (82 atoms): 43 s on 16 vCPUs (AMD EPYC).", "RPBE single point in our DFT code, with a search for lower electronic states (82 atoms): 32 s on 16 vCPUs (AMD EPYC).", "HSE06-D3(BJ) single point in our DFT code, with a search for lower electronic states (82 atoms): 18 s on one H200.", "rev-vdW-DF2 single points on 3 structures in our DFT code, with a search for lower electronic states (86 atoms): 210 s on 16 vCPUs (AMD EPYC).", "RPBE single points on 3 structures in our DFT code, with a search for lower electronic states (86 atoms): 118 s on 16 vCPUs (AMD EPYC).", "HSE06-D3(BJ) single points on 3 structures in our DFT code, with a search for lower electronic states (86 atoms): 46 s on one H200.", "r²SCAN+rVV10 force constants by finite differences in our DFT code, 4 runs (82 to 86 atoms): 259 to 751 s each on 16 vCPUs (AMD EPYC).", "r²SCAN+rVV10 force constants by finite differences in our DFT code (4 atoms): 60 s on 8 vCPUs (AMD EPYC).", "single points of a molecule or a capped cluster in HSE06-D3(BJ), ωB97M-V, r²SCAN+rVV10, in a triple-zeta basis, in our DFT code, 5 runs (4 to 22 atoms): 8 to 44 s each on 8 vCPUs (AMD EPYC).", "CCSD(T) of a molecule or a capped cluster in a triple-zeta basis, with MP2 in a quadruple-zeta one, in our DFT code (18 atoms): 45 s on 16 vCPUs (AMD EPYC).", "CCSD(T) of a molecule or a capped cluster in a triple-zeta basis, with MP2 in a quadruple-zeta one, in our DFT code (4 atoms): 15 s on 8 vCPUs (AMD EPYC).", "CCSD(T) of a molecule or a capped cluster in a triple-zeta basis, with MP2 in a quadruple-zeta one, in our DFT code, 3 runs (22 atoms): 85 to 160 s each on 32 vCPUs (Intel Xeon)."]}